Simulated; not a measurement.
{"material": "amorphous SiO₂/largely crystalline HfO₂ with an oxide layer of La, at 3.6×10¹⁴ cations/cm²", "family": "thinner and thicker dipole layers between amorphous silica and largely crystalline hafnia", "design": {"dopant": "La", "codopant": null, "share": 50, "cations": 4}, "added_cations_1e14_per_cm2": {"La": 3.63}, "method": "Learned potentials made this structure. NEP89 quenched the two films, and PET-MAD relaxed them, and then, with every mass set to 25 u, melted the middle of the stack at 5000 K, held it at 3200 K for 4.5 ps, cooled it to 1400 K in 9 ps and then to 100 K, and relaxed it. r²SCAN at 500 eV (PAW, Γ point, dipole correction) then relaxed it for up to 12 steps, towards 0.12 eV/Å. Atoms tagged 0 stayed where the potentials put them, and those tagged 2 moved as one body. The undoped stacks' and crystalline oxides' values were calculated beforehand in the DFT code, with the same PAW files. A threshold shift is the vacuum step of a blank, which is the same stack with a layer of HfO₂, less this stack's. The blank's layer has as many cations as this one. What HSE06 adds to the blank is taken from a blank with eight. No cell was tested for whether bonds still join the silica to the hafnia.", "check_against_measurements": "At this dose the method failed its check. With La, Al and Y, mean shifts from the blank were 0.165 V off, where predicting no shift gives 0.166, though the three came out in the measured order. From the stack with no layer, which wasn't the check's zero, they were 0.05 V off. The measured values were interpolated or scaled from other doses, and the other elements and quantities are unchecked at this one. Measured with La alone, in other stacks: −55 mV for each 10¹⁴/cm² (Suarez-Segovia et al., IEEE Electron Device Letters), and −0.35 V from a cap of unknown dose (Sato et al., VLSI Symposium 2008).", "limits": "There is no silicon channel, gate metal or fixed charge, and the layer was put at the interface by hand. The potentials have no explicit long-range electrostatics. PET-MAD's energies favour large dipoles more than r²SCAN's do, so it probably exaggerates differences between layers. The slab's free faces can set its gap. The melt's height is fixed by an assumed volume for each oxide, which the added thickness mostly repeats.", "note": "This is one small glass. Its step scatters from glass to glass by 0.6 to 1.2 V, depending on the layer, so only the mean of many is a prediction. A state's shares are as the DFT code divides it among the atoms, and another division would give other shares.", "zero_of_the_shifts": "The blank only adds HfO₂ to HfO₂, which should shift nothing, yet its vacuum step lies 0.21 ± 0.05 V from that of the stack with no layer, for an unknown cause. So the zero of these shifts is unsure by about that much, and those from the blank were mostly more negative than the measured ones.", "threshold_shift_of_all_cells_V": {"mean": -0.358, "standard_error": 0.069, "cells": 128, "mean_from_the_stack_with_no_layer": -0.145}, "r2SCAN": {"vacuum_step_hafnia_less_silica_eV": -1.19, "slab_gap_eV": 4.557, "highest_filled_state_shares": {"Si": 0.0, "O": 0.95, "Hf": 0.04, "La": 0.0}, "lowest_empty_state_shares": {"Si": 0.0, "O": 0.4, "Hf": 0.6, "La": 0.0}, "threshold_shift_V": -0.148, "largest_force_left_eV_per_angstrom": 0.08, "dopants": {"La": {"effective_coordination_number": 5.38, "oxygen_bond_angstrom": 2.435, "share_of_its_oxygens_on_Si": 0.61, "share_of_its_oxygens_on_Hf": 0.67}}, "Si_O_Si_bridges": 41, "oxygens_on_one_Si": 15, "O_O_bonds": 0}, "structure_from_the_learned_potentials": {"cell_angstrom": [10.5, 10.5, 28.0], "elements": "Si O O O O Si Si O O O Si O Si O O Si Si O Si Si O O O O O O O Si O O Si O O O O O O O Si O Si Si O O Si O Si O O O O Si O O O O Si O O O Si O O Si O O Si O O Si Si Si O O O O Hf O O Hf Hf O O O O O Hf O O O O O Hf O O O Hf O O O O O O Hf O O Hf Hf Hf O O O O O Hf O O Hf Hf Hf O O Hf O O Hf O O O O Hf Hf O O Hf O Hf O Hf Hf O Hf Hf O La O La O O O La La O O", "tags": "1111101001001000110101010100110100111100100110101001001000011110010110111121112112111211121211222122111121221212211111122222212121221122221222221111111111", "positions_angstrom": [[8.828, 1.471, 15.612], [7.183, 6.57, 12.667], [3.505, 8.751, 10.387], [3.854, 8.075, 12.724], [10.38, 1.415, 15.074], [1.683, 9.349, 5.855], [9.243, 6.682, 9.564], [3.358, 4.165, 8.451], [4.925, 0.256, 5.613], [8.383, 7.72, 10.44], [9.61, 0.079, 6.04], [5.833, 0.377, 8.08], [3.479, 2.089, 11.312], [0.012, 7.313, 8.732], [5.95, 8.423, 5.284], [5.747, 9.278, 8.35], [8.492, 2.207, 9.931], [2.413, 3.185, 11.742], [7.364, 8.308, 6.128], [7.093, 10.332, 11.006], [2.105, 6.207, 7.699], [0.419, 4.375, 12.424], [8.967, 1.576, 5.862], [7.222, 2.972, 10.615], [4.511, 8.769, 7.404], [6.181, 9.554, 9.925], [7.072, 8.589, 7.711], [4.584, 9.181, 5.81], [9.898, 2.953, 10.34], [3.076, 0.558, 11.735], [1.116, 0.447, 8.161], [6.369, 0.91, 11.998], [8.209, 4.13, 6.552], [3.106, 8.949, 5.132], [9.548, 5.515, 10.665], [4.179, 5.811, 12.203], [7.244, 9.146, 12.149], [9.282, 8.364, 18.016], [8.014, 2.541, 6.784], [8.266, 6.064, 8.452], [7.137, 7.64, 11.471], [0.682, 6.831, 7.327], [0.907, 7.991, 6.249], [1.506, 8.976, 12.018], [8.078, 6.697, 15.648], [1.533, 2.036, 8.146], [2.222, 8.09, 13.214], [8.243, 2.182, 8.356], [1.387, 4.895, 9.884], [2.145, 10.183, 7.167], [6.48, 2.259, 6.376], [2.38, 9.8, 10.892], [10.131, 0.107, 7.597], [10.202, 5.732, 6.671], [7.762, 0.685, 14.711], [7.892, 6.78, 5.958], [8.597, 5.654, 6.902], [3.987, 2.076, 7.186], [8.492, 9.428, 5.72], [8.39, 0.635, 10.437], [0.202, 4.326, 10.816], [3.58, 6.401, 9.889], [7.134, 3.297, 13.19], [5.31, 1.259, 6.817], [0.48, 10.253, 5.161], [3.678, 1.931, 9.722], [3.064, 2.584, 8.384], [1.418, 10.371, 9.68], [5.71, 7.344, 10.81], [2.675, 5.5, 9.018], [4.115, 7.299, 11.146], [6.413, 2.579, 11.985], [3.628, 0.584, 14.99], [0.141, 0.138, 19.265], [1.93, 9.279, 21.054], [1.463, 7.919, 17.374], [7.464, 9.317, 17.603], [3.705, 0.526, 19.023], [8.928, 9.279, 21.052], [5.288, 6.426, 18.776], [2.037, 6.455, 18.592], [3.68, 8.953, 22.867], [6.938, 5.743, 14.976], [7.714, 8.272, 15.844], [0.185, 2.614, 18.552], [1.925, 1.307, 20.852], [1.958, 1.553, 15.417], [0.138, 5.759, 19.137], [5.371, 5.28, 17.121], [5.429, 4.028, 21.052], [5.073, 8.104, 15.008], [8.93, 4.031, 21.056], [3.677, 4.12, 16.395], [3.834, 7.712, 18.463], [3.678, 1.26, 22.807], [0.178, 6.512, 22.817], [3.68, 10.392, 21.336], [8.351, 5.777, 17.001], [7.179, 6.511, 22.812], [1.93, 4.031, 21.051], [9.445, 6.67, 14.8], [7.231, 0.09, 19.215], [3.673, 5.252, 19.3], [5.56, 1.269, 18.543], [0.181, 3.701, 22.866], [6.847, 7.762, 18.621], [5.428, 7.807, 22.442], [0.178, 10.394, 21.337], [7.028, 4.015, 17.331], [7.177, 3.701, 22.868], [2.393, 3.405, 14.696], [0.178, 8.955, 22.866], [8.926, 1.307, 20.856], [4.808, 2.764, 11.995], [2.596, 4.705, 13.095], [8.862, 0.485, 17.018], [4.138, 5.096, 14.624], [9.127, 1.52, 18.819], [8.84, 6.619, 18.795], [8.928, 7.807, 22.443], [8.93, 6.558, 20.858], [3.68, 6.511, 22.814], [5.428, 2.556, 22.442], [5.426, 1.306, 20.856], [0.178, 1.261, 22.809], [1.736, 1.299, 18.642], [7.177, 8.952, 22.867], [1.766, 6.538, 13.237], [5.426, 6.554, 20.859], [1.947, 8.774, 14.642], [8.929, 2.556, 22.442], [1.928, 7.808, 22.446], [2.583, 2.481, 17.11], [7.185, 5.23, 19.174], [0.179, 5.146, 21.343], [5.43, 9.278, 21.05], [3.68, 5.145, 21.341], [7.179, 1.26, 22.813], [5.317, 6.495, 13.895], [7.179, 5.143, 21.341], [1.927, 6.558, 20.862], [1.929, 2.556, 22.438], [7.18, 10.394, 21.339], [3.678, 3.702, 22.866], [8.782, 4.892, 13.352], [5.302, 2.785, 17.189], [5.762, 10.3, 14.285], [5.754, 10.356, 17.06], [7.344, 2.579, 18.688], [8.321, 2.967, 16.081], [0.002, 8.853, 16.005], [3.463, 9.098, 16.642], [2.376, 5.357, 17.008], [1.574, 0.158, 16.927]]}, "structure_after_r2SCAN": {"cell_angstrom": [10.5, 10.5, 28.0], "elements": "Si O O O O Si Si O O O Si O Si O O Si Si O Si Si O O O O O O O Si O O Si O O O O O O O Si O Si Si O O Si O Si O O O O Si O O O O Si O O O Si O O Si O O Si O O Si Si Si O O O O Hf O O Hf Hf O O O O O Hf O O O O O Hf O O O Hf O O O O O O Hf O O Hf Hf Hf O O O O O Hf O O Hf Hf Hf O O Hf O O Hf O O O O Hf Hf O O Hf O Hf O Hf Hf O Hf Hf O La O La O O O La La O O", "tags": "1111101001001000110101010100110100111100100110101001001000011110010110111121112112111211121211222122111121221212211111122222212121221122221222221111111111", "positions_angstrom": [[8.732, 1.382, 15.673], [7.143, 6.592, 12.688], [3.462, 8.745, 10.417], [3.788, 8.052, 12.75], [10.28, 1.318, 15.134], [1.683, 9.349, 5.855], [9.235, 6.689, 9.565], [3.358, 4.165, 8.451], [4.925, 0.256, 5.613], [8.352, 7.708, 10.444], [9.61, 0.079, 6.04], [5.833, 0.377, 8.08], [3.459, 2.098, 11.31], [0.012, 7.313, 8.732], [5.95, 8.423, 5.284], [5.747, 9.278, 8.35], [8.471, 2.205, 9.934], [2.39, 3.194, 11.731], [7.364, 8.308, 6.128], [7.067, 10.333, 11.014], [2.105, 6.207, 7.699], [0.379, 4.348, 12.42], [8.967, 1.576, 5.862], [7.193, 2.964, 10.614], [4.511, 8.769, 7.404], [6.161, 9.546, 9.931], [7.072, 8.589, 7.711], [4.584, 9.181, 5.81], [9.872, 2.954, 10.334], [3.05, 0.571, 11.735], [1.116, 0.447, 8.161], [6.322, 0.906, 11.992], [8.209, 4.13, 6.552], [3.106, 8.949, 5.132], [9.55, 5.524, 10.663], [4.123, 5.791, 12.209], [7.234, 9.153, 12.153], [9.166, 8.259, 18.084], [8.014, 2.541, 6.784], [8.266, 6.064, 8.452], [7.108, 7.648, 11.485], [0.682, 6.831, 7.327], [0.907, 7.991, 6.249], [1.461, 9.003, 12.036], [7.982, 6.6, 15.691], [1.533, 2.036, 8.146], [2.151, 8.076, 13.216], [8.243, 2.182, 8.356], [1.377, 4.89, 9.877], [2.145, 10.183, 7.167], [6.48, 2.259, 6.376], [2.346, 9.808, 10.907], [10.131, 0.107, 7.597], [10.202, 5.732, 6.671], [7.656, 0.647, 14.749], [7.892, 6.78, 5.958], [8.597, 5.654, 6.902], [3.987, 2.076, 7.186], [8.492, 9.428, 5.72], [8.365, 0.639, 10.448], [0.19, 4.32, 10.808], [3.574, 6.402, 9.892], [7.113, 3.281, 13.192], [5.31, 1.259, 6.817], [0.48, 10.253, 5.161], [3.674, 1.934, 9.723], [3.064, 2.584, 8.384], [1.405, 10.374, 9.679], [5.67, 7.358, 10.846], [2.675, 5.5, 9.018], [4.073, 7.293, 11.167], [6.387, 2.572, 11.985], [3.53, 0.527, 15.032], [0.029, 0.048, 19.303], [1.807, 9.181, 21.103], [1.35, 7.814, 17.408], [7.347, 9.197, 17.665], [3.587, 0.432, 19.06], [8.805, 9.181, 21.101], [5.17, 6.306, 18.823], [1.917, 6.349, 18.617], [3.557, 8.855, 22.915], [6.838, 5.7, 14.973], [7.638, 8.178, 15.9], [0.064, 2.516, 18.606], [1.802, 1.208, 20.901], [1.863, 1.493, 15.454], [0.02, 5.66, 19.184], [5.271, 5.182, 17.151], [5.306, 3.93, 21.101], [4.989, 8.088, 15.032], [8.807, 3.933, 21.104], [3.576, 4.042, 16.408], [3.722, 7.588, 18.493], [3.556, 1.162, 22.855], [0.055, 6.414, 22.866], [3.558, 10.294, 21.385], [8.217, 5.679, 17.045], [7.056, 6.413, 22.861], [1.807, 3.933, 21.1], [9.37, 6.575, 14.872], [7.115, -0.021, 19.262], [3.557, 5.137, 19.345], [5.45, 1.16, 18.577], [0.059, 3.603, 22.914], [6.727, 7.65, 18.678], [5.306, 7.709, 22.491], [0.055, 10.296, 21.386], [6.914, 3.9, 17.399], [7.055, 3.603, 22.916], [2.36, 3.322, 14.697], [0.055, 8.857, 22.914], [8.804, 1.209, 20.904], [4.784, 2.777, 12.0], [2.544, 4.69, 13.11], [8.752, 0.372, 17.058], [4.013, 5.131, 14.668], [9.013, 1.419, 18.866], [8.722, 6.512, 18.842], [8.805, 7.709, 22.492], [8.807, 6.46, 20.907], [3.557, 6.413, 22.863], [5.305, 2.458, 22.491], [5.304, 1.208, 20.905], [0.056, 1.163, 22.858], [1.621, 1.209, 18.676], [7.054, 8.854, 22.916], [1.696, 6.525, 13.17], [5.304, 6.456, 20.908], [1.849, 8.711, 14.66], [8.806, 2.458, 22.49], [1.805, 7.71, 22.495], [2.464, 2.415, 17.146], [7.066, 5.116, 19.226], [0.056, 5.048, 21.392], [5.307, 9.18, 21.099], [3.557, 5.047, 21.39], [7.057, 1.162, 22.862], [5.234, 6.483, 13.918], [7.056, 5.045, 21.389], [1.805, 6.46, 20.91], [1.806, 2.458, 22.487], [7.057, 10.296, 21.388], [3.556, 3.604, 22.915], [8.742, 4.9, 13.315], [5.19, 2.684, 17.23], [5.651, 10.275, 14.296], [5.649, 10.259, 17.099], [7.216, 2.466, 18.758], [8.235, 2.86, 16.191], [-0.115, 8.804, 16.058], [3.359, 9.011, 16.688], [2.257, 5.241, 17.045], [1.478, 0.076, 16.959]]}, "run_times": ["melt and quench of 2 cells with the learned potential PET-MAD, 64 runs (154 atoms): 1,943 to 4,357 s each on 4 vCPUs (AMD EPYC, Intel Xeon).", "r²SCAN relaxation, 128 runs (154 atoms): 103 to 865 s each on 16 vCPUs (AMD EPYC, Intel Xeon).", "HSE06 single point, 4 runs (154 atoms): 361 to 417 s each on 16 vCPUs (AMD EPYC)."]}